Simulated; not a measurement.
{"film": "amorphous InGaZnO₄ (cooled at 3 K/ps)", "defect": "two H in an oxygen vacancy", "method": "Plane-wave PAW DFT in VASP 6.6.1, with the potentials In_d, Ga_d_GW, Zn, O and H, at 450 eV, in a periodic amorphous cell of about 72 metal atoms, made self-consistent at the one k-point (¼, ¼, ¼). Each run begins with a rough one in PBEsol, which in a charged cell gives a BRMIX warning, as it starts from neutral atoms. Every run is a single point at a structure that r²SCAN relaxed in our DFT code, in a cell that a learned potential had quenched. A defect's structure is a minimum from a search about one site. It needn't be the lowest there, nor its charge the stable one. The cell has one defect for about 100 O, and a uniform background cancels any charge. Its O are matched to the perfect film's by the least movement, which also names any vacant site, and a distance from the defect is from the nearest of that site and its H. r²SCAN and LAK are meta-GGAs, and HSE06 is a screened hybrid. A hyperfine coupling, as ESR or ENDOR sees it, is between the cell's one unpaired electron and a nucleus, with the atoms at rest, scalar relativity and no spin–orbit coupling. It has an isotropic (Fermi contact) part and a dipolar one, and its principal values include both. The core's polarisation is included for O, and left out for the metals. The nuclear g-factors are 5.586 for ¹H, −0.758 for ¹⁷O, 1.231 for ¹¹⁵In, 1.344 for ⁶⁹Ga and 0.350 for ⁶⁷Zn, from PySCF's table. An atom's spin is that within its own sphere, so the atoms' spins add up to less than one, and H's small sphere holds only about 37% of a neutral H atom's. The spread is the share of the atoms over which the spin lies, by the participation ratio of their spins' sizes. The pattern's standard deviation is that in field of all the ESR lines together, resolved splittings included, from the couplings of all the cell's In, Ga and H, taken as those isotopes, over all directions, at a g of 2 and in a much greater field. It isn't one line's width, and where one nucleus gives most of it, ESR may see separate lines. In, Ga and Zn count as bonded to O within 2.65, 2.35 and 2.5 Å, and to H within 2.45, 2.2 and 2.25, and H to O within 1.3.", "film's_making": "The film is modelled by 8 cubic, periodic and stoichiometric cells of 168 atoms, with no surface and no hydrogen of their own. A learned potential cooled each from a melt, at 3 K/ps from 1,900 to 700 K, at no pressure. r²SCAN relaxed the cells to zero pressure, though a cube keeps a shear stress of about 1 GPa, and aged them: it put a vacancy (neutral, and +2) or a proton at each O, or a hydride beside each metal atom, relaxed, undid that and relaxed again, and kept any form that was over 0.04 eV lower with no O–O or metal–metal bond. A wider search can still find lower ones. A sputtered or ALD film isn't made so, and its structure may differ.", "known_errors": "Such a form is almost never the stable one, and many sites have none. Of about 2,100, 99% lay over the mean of the two neighbouring charges in HSE06, and a neutral H atom by 1.7 to 3.2 eV. In eight small radicals in r²SCAN, each element's largest principal values were on average within 3% of those of PySCF with all electrons. In another, whose spin lies in a p orbital of O, r²SCAN's isotropic part there was 50% too large, and HSE06's 4%. At a Zn with spin in its d shell, the core's term that is left out can exceed the isotropic coupling. In six defects' cells in r²SCAN, four k-points moved the largest isotropic coupling by at most 3%, though in three the gap closed, so a larger cell, which wasn't tried, might not hold the electron so. LAK's and HSE06's values are at r²SCAN's structure, and would differ at their own. No second code has repeated a film.", "lab_check": "Against the largest principal values at ten nuclei, of interstitial Zn in ZnSe, H in CaF₂, muonium in MgO and the radicals ZnH, GaO and InO, HSE06's median miss was 5%, with eight within 30%, which passes our bars of 15% and three quarters. r²SCAN's was 5%, and LAK's 6%. But the only Ga and In among them, in GaO and InO, were 46 and 68% too small in HSE06, 30 and 44% in r²SCAN, and 10 and 12% in LAK. We found no measured coupling of a vacancy, or in a film.", "series": "Hyperfine couplings: pairs of H in oxygen vacancies in amorphous InGaZnO₄ (cooled at 3 K/ps)", "cell": {"name": "cell 5, site 91", "atoms_with_no_defect": "In24 Ga24 Zn24 O96", "side_Å": 12.88, "film's_density_g/cm³": 5.88}, "charge": "+1", "hydrogen_is": "H₂", "metals_about_the_vacant_site_in_the_perfect_film": "InGaZn", "atoms_within_4_Å_of_the_defect_or_described_below,_by_their_numbers_in_this_cell,_xyz_in_Å": "the vacant site: -1.29 0.54 -0.51; H 167: 0.00 0.00 0.00; H 168: -0.54 0.37 -0.39; In 12: -1.52 2.38 -1.54; Zn 57: -0.62 -1.32 1.66; Zn 49: -0.77 1.64 1.58; O 82: 0.48 -2.39 -0.66; Ga 42: 0.92 -1.17 -2.08; O 84: 2.51 -0.03 -0.55; O 145: -1.67 2.91 0.55; O 72: 1.32 -1.34 1.87; O 159: -2.24 -2.01 0.30; O 166: -3.59 0.49 1.18; O 147: -0.87 -1.39 -2.65; O 139: 1.16 2.08 1.71; O 105: 1.27 0.57 -2.71; O 123: -1.23 0.22 2.69; Ga 33: -3.80 -1.01 0.15; In 23: 2.63 0.37 1.52; Ga 43: 2.33 1.62 -1.47; O 138: 0.98 3.00 -1.38; O 141: -3.72 2.38 -1.52; Zn 53: -4.36 2.03 0.31; O 125: -4.35 -0.85 -1.59; Zn 59: -4.22 0.72 -2.65; In 21: 1.90 -3.11 0.84; Ga 37: -1.63 -0.56 -4.08; In 11: -1.41 -3.14 -1.54; O 144: -2.94 0.68 -4.09; O 104: -1.24 3.19 -3.43; Zn 62: -5.21 3.35 -2.21; Ga 26: -1.42 4.46 1.48; Zn 68: -2.74 3.98 -4.44", "about_this_form": ["In r²SCAN this form's highest filled level lies over the conduction edge or within 0.3 eV of it, so in a larger cell the band may take its electrons."], "electrons": "one more than O²⁻, OH⁻, H⁻ and H₂ need", "energy_over_the_mean_of_the_two_neighbouring_charges'_forms_in_HSE06_in_dft,_which_is_positive_if_this_form_is_never_the_stable_one_eV": 1.01, "spin's_spread": {"r²SCAN": 0.027, "LAK": 0.026, "HSE06": 0.021}, "atom_with_the_most_spin_in_its_sphere": {"r²SCAN": "In 12", "LAK": "In 12", "HSE06": "In 12"}, "nuclei,_which_are_any_H_and_the_atoms_with_the_most_spin_or_contact_density": [{"nucleus": "¹H of atom 167", "neighbours_(and_how_many_O_each_metal_has)": "Zn at 2.21 Å (4 O); nearest O at 2.52 and 2.57 Å; H at 0.767 Å", "spin_in_s,_p_and_d": {"r²SCAN": "0.029 -0.001 0.000", "LAK": "0.031 -0.001 0.000", "HSE06": "0.028 -0.001 0.000"}, "isotropic_coupling_MHz": {"r²SCAN": 119, "LAK": 130, "HSE06": 114}, "principal_values_MHz": {"r²SCAN": [118, 118, 122], "LAK": [128, 129, 132], "HSE06": [112, 112, 117]}}, {"nucleus": "¹H of atom 168", "neighbours_(and_how_many_O_each_metal_has)": "no metal; nearest O at 2.88 and 2.93 Å; H at 0.767 Å", "spin_in_s,_p_and_d": {"r²SCAN": "-0.007 0.005 0.000", "LAK": "-0.008 0.006 0.000", "HSE06": "-0.007 0.006 0.000"}, "isotropic_coupling_MHz": {"r²SCAN": -29.2, "LAK": -34.9, "HSE06": -29.7}, "principal_values_MHz": {"r²SCAN": [-4.4, -41.3, -42.0], "LAK": [-8.1, -48.0, -48.7], "HSE06": [-4.3, -42.0, -42.7]}}, {"nucleus": "¹¹⁵In of atom 12", "neighbours": "O at 2.07, 2.16, 2.20 and 2.59 Å; nearest metal Zn at 3.30 Å", "from_the_defect_Å": 2.13, "in_the_perfect_film": "O at 2.05, 2.12, 2.18, 2.18 and 2.35 Å; nearest metal Zn at 2.90 Å", "moved_from_there_Å": 0.18, "spin_in_s,_p_and_d": {"r²SCAN": "0.202 0.076 0.006", "LAK": "0.214 0.082 0.003", "HSE06": "0.240 0.075 0.009"}, "isotropic_coupling_MHz": {"r²SCAN": 6491, "LAK": 6608, "HSE06": 6934}, "principal_values_MHz": {"r²SCAN": [6410, 6414, 6648], "LAK": [6517, 6520, 6786], "HSE06": [6850, 6851, 7101]}}, {"nucleus": "¹⁷O of atom 104", "neighbours_(and_how_many_O_each_metal_has)": "Ga at 1.87 Å (4 O), Zn at 1.97 Å (4 O), In at 2.07 Å (4 O)", "from_the_defect_Å": 3.95, "in_the_perfect_film": "Ga at 1.86 Å (4 O), Zn at 1.97 Å (4 O), In at 2.05 Å (5 O)", "moved_from_there_Å": 0.13, "spin_in_s,_p_and_d": {"r²SCAN": "0.006 0.058 0.000", "LAK": "0.006 0.060 0.000", "HSE06": "0.007 0.059 0.000"}, "isotropic_coupling_MHz": {"r²SCAN": -58.4, "LAK": -57.2, "HSE06": -62.6}, "principal_values_MHz": {"r²SCAN": [-46.9, -47.1, -81.3], "LAK": [-46.0, -46.4, -79.2], "HSE06": [-50.5, -50.7, -86.7]}}, {"nucleus": "¹⁷O of atom 145", "neighbours_(and_how_many_O_each_metal_has)": "Ga at 1.83 Å (4 O), Zn at 1.87 Å (3 O), In at 2.16 Å (4 O)", "from_the_defect_Å": 2.63, "in_the_perfect_film": "Ga at 1.84 Å (4 O), Zn at 2.02 Å (4 O), In at 2.18 Å (5 O), Zn at 2.20 Å (5 O)", "moved_from_there_Å": 0.32, "spin_in_s,_p_and_d": {"r²SCAN": "0.011 0.037 0.000", "LAK": "0.010 0.040 0.000", "HSE06": "0.012 0.038 0.000"}, "isotropic_coupling_MHz": {"r²SCAN": -100, "LAK": -97, "HSE06": -107}, "principal_values_MHz": {"r²SCAN": [-92, -93, -114], "LAK": [-90, -90, -111], "HSE06": [-99, -99, -123]}}, {"nucleus": "⁶⁹Ga of atom 26", "neighbours": "O at 1.80, 1.83, 1.83 and 1.89 Å; nearest metal Zn at 2.90 Å", "from_the_defect_Å": 4.4, "in_the_perfect_film": "O at 1.82, 1.82, 1.84 and 1.86 Å; nearest metal Zn at 3.04 Å", "moved_from_there_Å": 0.09, "spin_in_s,_p_and_d": {"r²SCAN": "0.006 0.006 0.001", "LAK": "0.006 0.006 0.001", "HSE06": "0.006 0.006 0.001"}, "isotropic_coupling_MHz": {"r²SCAN": 124, "LAK": 114, "HSE06": 115}, "principal_values_MHz": {"r²SCAN": [120, 120, 133], "LAK": [109, 109, 123], "HSE06": [111, 111, 124]}}, {"nucleus": "⁶⁷Zn of atom 62", "neighbours": "O at 1.91, 1.94, 2.07 and 2.11 Å; nearest metal Zn at 2.84 Å", "from_the_defect_Å": 5.12, "in_the_perfect_film": "O at 1.96, 2.02, 2.03, 2.10 and 2.30 Å; nearest metal Zn at 2.76 Å", "moved_from_there_Å": 0.33, "spin_in_s,_p_and_d": {"r²SCAN": "0.009 0.005 -0.001", "LAK": "0.009 0.004 -0.001", "HSE06": "0.009 0.004 -0.001"}, "isotropic_coupling_MHz": {"r²SCAN": 44.3, "LAK": 39.3, "HSE06": 38.2}, "principal_values_MHz": {"r²SCAN": [43.6, 43.7, 45.7], "LAK": [38.6, 38.6, 40.7], "HSE06": [37.5, 37.5, 39.6]}}, {"nucleus": "⁶⁷Zn of atom 68", "neighbours": "O at 1.92, 1.97, 1.97 and 2.12 Å; nearest metal Ga at 2.84 Å", "from_the_defect_Å": 5.42, "in_the_perfect_film": "O at 1.90, 1.97, 1.97 and 2.17 Å; nearest metal Ga at 2.86 Å", "moved_from_there_Å": 0.12, "spin_in_s,_p_and_d": {"r²SCAN": "0.003 0.001 0.001", "LAK": "0.002 0.001 0.001", "HSE06": "0.002 0.001 0.001"}, "isotropic_coupling_MHz": {"r²SCAN": 12.1, "LAK": 9.8, "HSE06": 10.1}, "principal_values_MHz": {"r²SCAN": [11.6, 11.9, 12.8], "LAK": [9.3, 9.6, 10.6], "HSE06": [9.6, 9.8, 10.8]}}], "ESR_pattern's_standard_deviation_mT": {"whole": {"r²SCAN": 666.2, "LAK": 678.2, "HSE06": 711.6}, "without_the_nucleus_that_adds_most": {"r²SCAN": 10.4, "LAK": 7.6, "HSE06": 7.3}}, "run_times": ["r²SCAN single point with spin, and hyperfine couplings, in VASP (169 atoms): 1,984 s on 16 vCPUs (AMD EPYC).", "LAK single point with spin, and hyperfine couplings, in VASP (169 atoms): 3,107 s on 16 vCPUs (Intel Xeon).", "HSE06 single point with spin, and hyperfine couplings, in VASP (169 atoms): 4,532 s on 32 vCPUs (Intel Xeon)."]}